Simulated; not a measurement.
{"formula": "Na2Pt(SeO3)2", "space_group": "C2/m", "property": "electric field gradients and quadrupole couplings", "method": {"name": "r²SCAN", "program": "dft", "known_error": "In our tests on 74 crystals, 83 quadrupole couplings of various elements lay typically 10% from the measured ones, and within 25% four times in five, though small ones can be far off."}, "notes": ["The gradients are for atoms at rest. Vzz is the tensor's principal value of largest size. A coupling is the size of eQVzz/h, for the isotope's tabulated quadrupole moment Q (Stone, IAEA, INDC(NDS)-0833, 2021). A site's number counts its element's sites in the structure's order.", "Spin–orbit coupling is left out, which can move the gradients at and beside Pt. In our tests it moved some heavy elements' by next to nothing, and Bi's in Bi₂Se₃ by over half.", "The remaining notes are on the crystal's structure and ground state.", "In our tests on compounds of Rh, Ir, Pd, Pt or Au with oxygen or a halogen, the gap in r²SCAN was typically 30 to 50% narrower than HSE06's, which may itself be too wide.", "With spin–orbit coupling a gap in r²SCAN is usually too narrow, so it needn't be nearer the real one than the gap without."], "caution": "Some of these results are doubtful; see the notes after them.", "values": {"sites": {"Na": {"Vzz_1e21_V_per_m2": 1.26, "asymmetry": 0.94, "Vzz_axis": "along b", "isotope": "23Na", "quadrupole_coupling_size_MHz": 3.17, "highest_NQR_line_MHz": 1.8}, "Pt": {"Vzz_1e21_V_per_m2": null}, "Se": {"Vzz_1e21_V_per_m2": -35.5, "asymmetry": 0.03}, "O1": {"Vzz_1e21_V_per_m2": 14.0, "asymmetry": 0.15, "isotope": "17O", "quadrupole_coupling_size_MHz": 8.66, "highest_NQR_line_MHz": 2.59}, "O2": {"Vzz_1e21_V_per_m2": 14.4, "asymmetry": 0.61, "isotope": "17O", "quadrupole_coupling_size_MHz": 8.93, "highest_NQR_line_MHz": 2.52}}}, "structure": {"cell": {"a": 11.236, "b": 5.349, "c": 6.766, "beta": 121.18}, "sites": [["Na", "4i", 0.3559, 0, 0.2141], ["Pt", "2a", 0, 0, 0], ["Se", "4i", 0.2986, 0, 0.6987], ["O", "4i", 0.4078, 0, 0.6045], ["O", "8j", 0.1544, 0.2542, 0.1045]], "relaxed_in": "r²SCAN", "starting_structure": "a calculated one from the Alexandria database"}, "ground_state": {"method": "r²SCAN", "program": "dft", "energy_above_hull_meV_per_atom": 34, "magnetic_order": "none"}, "notes_on_the_results": {"notes": ["In 10²¹ V/m², Vzz comes out as −9.54 (asymmetry 0.01) at Pt. That isn't given as a value, since it's what is left of large parts that cancel, on which our codes have disagreed.", "Where the asymmetry is near 1, Vzz's sign and axis say little."]}, "run_times": {"this_property": ["r²SCAN single point with electric field gradients (11 atoms, 240 k-points): 20 s on 4 vCPUs (Intel Xeon)."]}}